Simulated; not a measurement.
{"formula": "Sr2PtO4", "space_group": "Pbam", "property": "refractive index and optical absorption", "method": {"name": "r²SCAN by independent particles, moved to HSE06's gap, without excitons, local fields, phonons or spin–orbit coupling", "program": "dft", "known_error": "In our tests on 54 crystals with direct gaps over 1.2 eV, it missed the refractive index measured below the gap by 3% on average, while Abbe numbers were about a quarter too high, and absorption near the edge was often only half the measured."}, "notes": ["The onsets share the error of HSE06's gap. We have no test on such crystals, and in our tests on nine compounds of Pd, Pt or Ir without moments, none an oxide, fluoride or chloride, HSE06 missed the measured gap by 0.3 eV on average, either way.", "Coordinates of k are in the reciprocal axes of the conventional cell.", "The remaining notes are on the crystal's structure and ground state.", "In our tests on compounds of Rh, Ir, Pd, Pt or Au with oxygen or a halogen, the gap in r²SCAN was typically 30 to 50% narrower than HSE06's, which may itself be too wide."], "caution": "Some of these results are doubtful; see the notes after them.", "values": {"refractive_index_at_long_wavelengths": 2.14, "electronic_permittivity": 4.6, "refractive_index_at_589_nm": 2.23, "refractive_index_at_589_nm_by_polarisation": {"along a": 2.17, "along b": 2.13, "along c": 2.38}, "birefringence_at_long_wavelengths": 0.216, "birefringence_at_589_nm": 0.248, "abbe_number": null, "onset_of_direct_absorption_at_1_per_μm_eV": 2.77, "onset_above_band_gap_eV": 0.28, "onset_of_direct_absorption_at_10_per_μm_eV": 4.45, "direct_absorption_at_589_nm_per_μm": 0, "efficiency_of_an_ideal_solar_cell_0.5_μm_thick_by_direct_absorption_percent": 6.4}, "structure": {"cell": {"a": 6.072, "b": 9.904, "c": 3.323}, "sites": [["Sr", "4g", 0.0761, 0.3193, 0], ["Pt", "2b", 0, 0, 0.5], ["O", "4g", 0.1957, 0.0498, 0], ["O", "4h", 0.1312, 0.8106, 0.5]], "relaxed_in": "r²SCAN", "starting_structure": "a calculated one from the Open Quantum Materials Database"}, "ground_state": {"method": "r²SCAN", "program": "dft", "energy_above_hull_meV_per_atom": 59, "magnetic_order": "none"}, "notes_on_the_results": {"notes": ["Every transition is moved up by 1.39 eV, which makes the least direct gap 2.72 eV, as in HSE06. The band gap in HSE06 is 2.50 eV, and without phonons nothing is absorbed between the two.", "The transition across r²SCAN's least direct gap, at the zone-boundary point k = (0, 0, 0.5), is forbidden or nearly so: its Kane energy 2|p|²/m is under 0.01 eV. No transition at that point up to 3.0 eV higher has a mean Kane energy of 1 eV.", "Some polarisation reaches 1 per μm at 2.76 eV, and at 3.04 eV all of them do, a spread of 0.29 eV. By axis, it is first reached at 2.77 eV along a, 2.76 eV along b and 3.04 eV along c.", "Up to 10 eV, the mean ε₂, smoothed by 0.1 eV, has peaks of 0.57 at 3.0 eV, 3.1 at 4.9 eV, 6.2 at 5.8 eV and 8.4 at 7.1 eV.", "The mean index rises by 0.0825 from 656 to 486 nm, for an Abbe number of 14.9, which doesn't count, since the crystal absorbs at or near those wavelengths.", "Sunlight (AM1.5G) offers 6.3 mA/cm² above the band gap of 2.50 eV, of which a film 500 nm thick on a mirror, with no reflection at its front, absorbs 3.2 by direct transitions. With only the radiative loss of a perfect absorber with that gap, a film's efficiency would be 6.4%. That is as uncertain as the absorption near the edge.", "The shift exceeds the gap that it corrects, so the strength of the absorption near the edge is uncertain. If p, d or f levels of Pt form a band edge, spin–orbit coupling mixes them, which can brighten a weak or forbidden transition, though not one that parity forbids, and can shrink the spread between polarisations.", "Spin–orbit coupling, which is left out, widens the least direct gap by 0.09 eV, and may move the onsets by as much."]}, "run_times": {"this_property": ["HSE06 single point with band energies (14 atoms, 72 k-points, bands at 6 k-points): 25 s on 16 vCPUs (AMD EPYC).", "r²SCAN single point with independent-particle optics (14 atoms, 108 k-points, 135 bands, k·p interpolation between the k-points): 70 s on 4 vCPUs (AMD EPYC).", "r²SCAN single point with independent-particle optics (14 atoms, 108 k-points, 1 k-point for the optics, 49 empty bands): 21 s on 4 vCPUs (AMD EPYC).", "Together these used 13 vCPU-minutes."]}}